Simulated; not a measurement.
{"formula": "BaV13O18", "space_group": "P1", "property": "a calculation that gave no result", "of": {"calculation": "a slab", "settings": {"faces": 3, "most_electrons": 3000, "hybrid_electrons": 1200, "states": true, "thickness": 12, "hybrid": true}, "face": "(2 2 -1)"}, "method": {"name": "a slab, for the crystal as relaxed in r²SCAN+U (U = 1 eV on V)", "program": "dft"}, "notes": ["The remaining notes are on the crystal's structure and ground state.", "In our tests on oxides, the gap in r²SCAN with a U missed measured ones by 0.5 eV on average, and was about as often too wide as too narrow.", "r²SCAN+U can choose the wrong magnetic order, or give one to a crystal that really has none.", "With a U, an order of the d orbitals can distort a crystal far more than it really does."], "caution": "The crystal's structure or ground state is in some doubt; see the notes after the results.", "structure": {"cell": {"a": 7.206, "b": 7.786, "c": 7.819, "alpha": 110.62, "beta": 108, "gamma": 107.72}, "sites": [["Ba", "1a", 0, 0, 0], ["V", "1a", 0.0746, 0.5135, 0.1892], ["V", "1a", 0.1265, 0.1902, 0.678], ["V", "1a", 0.2408, 0.5767, 0.6336], ["V", "1a", 0.3344, 0.9506, 0.5731], ["V", "1a", 0.4005, 0.631, 0.0529], ["V", "1a", 0.4381, 0.3217, 0.5113], ["V", "1a", 0.4989, 0.0068, 0.9941], ["V", "1a", 0.5611, 0.6787, 0.4844], ["V", "1a", 0.6002, 0.3536, 0.9406], ["V", "1a", 0.6676, 0.0577, 0.4292], ["V", "1a", 0.767, 0.4247, 0.3628], ["V", "1a", 0.8735, 0.802, 0.3085], ["V", "1a", 0.9229, 0.4865, 0.8047], ["O", "1a", 0.051, 0.6692, 0.4514], ["O", "1a", 0.1141, 0.3775, 0.9379], ["O", "1a", 0.1628, 0.0626, 0.4215], ["O", "1a", 0.226, 0.7314, 0.8949], ["O", "1a", 0.2608, 0.4354, 0.375], ["O", "1a", 0.3097, 0.0968, 0.835], ["O", "1a", 0.3834, 0.7845, 0.3258], ["O", "1a", 0.4087, 0.4562, 0.7836], ["O", "1a", 0.4994, 0.8294, 0.7223], ["O", "1a", 0.503, 0.1729, 0.2738], ["O", "1a", 0.5882, 0.5374, 0.2093], ["O", "1a", 0.6197, 0.2158, 0.6671], ["O", "1a", 0.6652, 0.8996, 0.1633], ["O", "1a", 0.7423, 0.5656, 0.6186], ["O", "1a", 0.7855, 0.2624, 0.1064], ["O", "1a", 0.827, 0.9378, 0.566], ["O", "1a", 0.8821, 0.6208, 0.0478], ["O", "1a", 0.9563, 0.3324, 0.5471]], "relaxed_in": "r²SCAN+U (U = 1 eV on V)", "starting_structure": "a measured one from the Crystallography Open Database"}, "ground_state": {"method": "r²SCAN+U", "program": "dft", "energy_above_hull_meV_per_atom": 2, "magnetic_order": "ferrimagnetic", "kind_of_order_is_decided_in_this_method": false}, "notes_on_the_results": {"notes": ["The slab of (2 2 -1) gave no values. A run needed more time or memory than it was given.", "The remaining notes are on the crystal's structure and ground state.", "Its volume ends 7% larger than in the measured structure from which it began, which is beyond the usual error.", "The crystal's relaxation began in space group R-3 with 32 atoms in the primitive cell, and didn't keep that symmetry.", "The magnetic order is undecided, since the runs disagree on how the lowest states rank."]}, "run_times": {"this_calculation": ["The learned potential PET-OMat, first guess at the structure, which DFT may not use (32 atoms): 10 s on 4 vCPUs (AMD EPYC).", "The learned potential PET-OMat, screening and relaxations of candidate slabs, 6 runs: from 9 s (at most 96 atoms) to 5.5 min (at most 96 atoms, 12 faces) on 16 vCPUs (AMD EPYC), summing to 13 min.", "r²SCAN+U single point, 5 runs (spin-polarised, cell with vacuum): from 12 min (256 atoms, 6 k-points) to 3.9 h (256 atoms, 20 k-points) on 32 vCPUs, summing to 7.2 h.", "r²SCAN+U single point, 5 runs (spin-polarised): from 63 s (32 atoms, 102 k-points) to 7.1 min (32 atoms, 640 k-points) on 16 vCPUs (AMD EPYC), summing to 17 min.", "r²SCAN+U single point, out of memory, 2 runs (20 k-points, spin-polarised, cell with vacuum): 22 s (256 atoms) and 31 s (288 atoms) on 32 vCPUs.", "r²SCAN+U relaxation in a fixed cell, 2 runs (4 k-points, spin-polarised, cell with vacuum): 16 min (160 atoms, 13 steps) and 21 min (256 atoms, 8 steps) on 32 vCPUs (AMD EPYC).", "r²SCAN+U relaxation in a fixed cell (32 atoms, 102 k-points, spin-polarised, 7 steps): 2.6 min on 16 vCPUs (AMD EPYC).", "r²SCAN+U single point with band energies (256 atoms, 6 k-points, bands at 14 k-points, spin-polarised, cell with vacuum): 23 min on 32 vCPUs (AMD EPYC).", "r²SCAN+U single point with band energies, 2 runs (32 atoms, bands at 1 k-point, spin-polarised): 20 s (3×3×3 k-mesh) and 43 s (4×4×4 k-mesh) on 16 vCPUs (AMD EPYC).", "HSE06 single point with band energies (32 atoms, 3×3×3 k-mesh, bands at 4 k-points, spin-polarised): 4.0 min on 16 vCPUs (AMD EPYC).", "Together these used 273 vCPU-hours."]}}